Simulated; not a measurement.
{"formula": "NbCo9Al2", "space_group": "P4/mmm", "property": "electric field gradients and quadrupole couplings", "method": {"name": "r²SCAN", "program": "dft", "known_error": "In our tests on 74 crystals, none a known magnet or with a U, 83 quadrupole couplings lay typically 10% from the measured ones, but small ones can be far off, and in four salts with nearly degenerate d orbitals Fe's Mössbauer splittings were mostly 1.6 to 3 times too large."}, "notes": ["The gradients are for atoms at rest. Vzz is the tensor's principal value of largest size. A coupling is the size of eQVzz/h, for the isotope's tabulated quadrupole moment Q (Stone, IAEA, INDC(NDS)-0833, 2021). A site's number counts its element's sites in the structure's order.", "The gradients are those of the magnetic state, whose order, uneven filling of the orbitals or slight distortion can give a site a gradient or an asymmetry that the structure's symmetry forbids. Where it makes a site's atoms differ, the largest is given. An NQR line leaves out the hyperfine field of that order, which would split it.", "The remaining notes are on the crystal's structure and ground state.", "r²SCAN puts the magnetic metals Cr, Fe and Co too low in energy beside many of their compounds, so one that has been made can seem unstable, most of all where that element is among its competing phases.", "r²SCAN can give a metal moments that are too large, or that the real one lacks, and can choose the wrong order."], "caution": "Some of these results are doubtful; see the notes after them.", "values": {"sites": {"Nb": {"Vzz_1e21_V_per_m2": 1.22, "asymmetry": 0.0, "isotope": "93Nb", "quadrupole_coupling_size_MHz": 9.42, "highest_NQR_line_MHz": 1.57}, "Co1": {"Vzz_1e21_V_per_m2": 7.37, "asymmetry": 0.0, "isotope": "59Co", "quadrupole_coupling_size_MHz": 74.9, "highest_NQR_line_MHz": 16.0}, "Co2": {"Vzz_1e21_V_per_m2": 2.25, "asymmetry": 0.93, "isotope": "59Co", "quadrupole_coupling_size_MHz": 22.9, "highest_NQR_line_MHz": 4.45}, "Co3": {"Vzz_1e21_V_per_m2": -0.05, "asymmetry": 0.0, "isotope": "59Co", "quadrupole_coupling_size_MHz": 0.482, "highest_NQR_line_MHz": 0.103}, "Co4": {"Vzz_1e21_V_per_m2": -1.68, "asymmetry": 0.22, "isotope": "59Co", "quadrupole_coupling_size_MHz": 17.1, "highest_NQR_line_MHz": 3.65}, "Al": {"Vzz_1e21_V_per_m2": -0.34, "asymmetry": 0.0, "Vzz_axis": "along c", "isotope": "27Al", "quadrupole_coupling_size_MHz": 1.22, "highest_NQR_line_MHz": 0.366}}}, "structure": {"cell": {"a": 4.011, "c": 8.791}, "sites": [["Nb", "1a", 0, 0, 0], ["Co", "1c", 0.5, 0.5, 0], ["Co", "2e", 0, 0.5, 0.5], ["Co", "2h", 0.5, 0.5, 0.338], ["Co", "4i", 0, 0.5, 0.178], ["Al", "2g", 0, 0, 0.3402]], "relaxed_in": "r²SCAN", "starting_structure": "a guess, made by putting other elements into another crystal's structure, and relaxing or resizing it with learned potentials"}, "ground_state": {"method": "r²SCAN", "program": "dft", "energy_above_hull_meV_per_atom": 89, "magnetic_order": "ferromagnetic"}, "notes_on_the_results": {"notes": ["At Al, a coarser mesh of k-points changes the gradient by 6%.", "By Löwdin's projections, Al's p orbital along the axis of Vzz holds 0.88 electrons, and the two across it 0.96 each on average. These counts move charge from anions to cations, so they compare only between sites with like neighbours, and to about 0.03 electron. In our tests an imbalance of under 0.2 electron followed the gradient poorly.", "At Nb, Co1, Co2, Co3 and Co4, a coarser mesh of k-points may change the gradient by up to a quarter, or by 0.04 × 10²¹ V/m² where it is small.", "Where the asymmetry is near 1, Vzz's sign and axis say little.", "The remaining notes are on the crystal's structure and ground state.", "The crystal's relaxation moved far from the starting structure."]}, "run_times": {"this_property": ["r²SCAN single point with electric field gradients, 2 runs (12 atoms, spin-polarised): 33 s (576 k-points) and 43 s (1,210 k-points) on 16 vCPUs (Intel Xeon).", "r²SCAN single point (12 atoms, 576 k-points, spin-polarised): 67 s on 16 vCPUs (Intel Xeon).", "Together these used 38 vCPU-minutes."]}}